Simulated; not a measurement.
{"material": "amorphous Fe₆₁Co₁₉B₁₅W₅", "nominal_atomic_percent": {"B": 15.0, "Co": 19.0, "Fe": 61.0, "W": 5.0}, "how_its_cells_were_made": "The learned potential PET-OMat-S 1.0 cooled 4 melts of about 100 atoms (starting temperature 2700 to 2800 K) at 73 to 77 K/ps, with its pressure corrected to DFT's, to 45% of their starting temperature, and then to 300 K in a few ps. VASP, in r²SCAN at one k-point, with collinear spin from a ferromagnetic start, then relaxed each glass's atoms and volume at 0 K. So fast a quench leaves more disorder than a real glass has, and the composition may really crystallise or unmix.", "cell": "Number 4 of 4. One cell's values scatter about the glass's.", "atoms_in_the_cell": {"B": 15, "Co": 19, "Fe": 61, "W": 5}, "structure": {"method": "A learned potential's quench, relaxed in r²SCAN by VASP.", "cubic_cell_side_angstrom": 10.311, "positions_angstrom": {"B": [[3.81, 6.25, 4.33], [2.68, 9.59, 6.37], [5.45, 3.72, 0.47], [7.02, 4.62, 0.63], [3.44, 0.82, 3.2], [6.38, 3.4, 4.61], [3.86, 0.96, 10.3], [9.9, 5.21, 8.08], [5.99, 1.09, 5.08], [0.92, 1.09, 9.36], [9.77, 1.48, 6.66], [1.14, 6.44, 5.5], [0.91, 8.68, 3.55], [2.75, 3.47, 8.31], [8.27, 6.06, 4.0]], "Co": [[6.78, 8.43, 7.73], [1.99, 6.96, 3.72], [3.06, 6.91, 6.22], [10.0, 10.1, 10.15], [6.18, 3.67, 2.33], [6.96, 4.47, 6.3], [9.2, 1.61, 8.81], [10.26, 4.88, 1.25], [5.58, 6.35, 6.63], [2.27, 10.02, 9.94], [5.42, 5.87, 1.1], [5.92, 0.48, 7.23], [0.15, 7.23, 1.98], [2.02, 8.66, 1.88], [2.09, 4.8, 4.64], [8.1, 6.24, 7.77], [8.53, 3.52, 1.82], [7.42, 7.09, 5.52], [2.64, 6.28, 8.86]], "Fe": [[1.8, 3.68, 1.69], [8.64, 4.27, 9.51], [3.74, 4.79, 2.69], [2.09, 6.1, 1.18], [5.29, 2.61, 6.45], [9.08, 8.37, 6.38], [7.04, 9.55, 5.18], [7.24, 6.68, 9.96], [7.28, 1.73, 3.35], [3.1, 9.07, 4.26], [8.62, 8.28, 1.0], [2.66, 8.55, 8.19], [1.52, 4.78, 6.95], [2.84, 2.88, 6.24], [9.5, 0.16, 4.87], [0.94, 2.48, 7.86], [6.22, 4.64, 8.82], [4.85, 2.4, 9.13], [3.93, 2.48, 1.51], [8.62, 1.08, 1.19], [7.17, 2.37, 8.04], [7.81, 1.97, 5.69], [1.13, 4.54, 9.47], [4.77, 9.73, 9.26], [4.21, 7.45, 2.55], [9.24, 7.94, 3.93], [6.91, 7.71, 3.11], [0.02, 5.27, 3.53], [1.41, 0.38, 3.73], [0.0, 2.61, 0.29], [7.19, 2.59, 0.08], [3.52, 7.83, 0.2], [7.73, 9.83, 2.69], [5.37, 9.99, 3.43], [3.22, 0.9, 7.9], [4.82, 2.34, 3.79], [0.5, 9.99, 7.74], [9.09, 3.63, 7.14], [4.95, 7.06, 8.75], [1.03, 8.57, 5.57], [4.35, 4.44, 5.28], [4.08, 4.79, 7.62], [9.46, 5.67, 5.8], [0.96, 8.12, 10.09], [10.01, 2.08, 2.94], [9.71, 6.38, 9.95], [10.14, 9.75, 2.15], [3.64, 4.54, 10.19], [2.45, 2.6, 3.81], [8.27, 0.09, 7.26], [2.41, 2.35, 9.89], [5.15, 7.87, 4.81], [3.94, 0.71, 5.37], [5.81, 1.04, 1.17], [8.3, 4.01, 4.17], [4.6, 8.91, 6.83], [3.86, 9.94, 1.57], [8.13, 5.92, 1.92], [1.79, 1.12, 1.53], [8.94, 8.41, 8.83], [1.47, 0.89, 5.96]], "W": [[7.29, 10.18, 9.69], [0.24, 3.01, 5.2], [5.94, 8.57, 0.94], [0.57, 7.08, 7.62], [6.01, 5.58, 3.87]]}}, "density": {"method": "The volume that VASP's r²SCAN gave after the learned potential's quench.", "known_error": "Against 31 measured amorphous metals it was 3% high on average, and its root-mean-square error in a change was 9%.", "g_per_cm3": 8.49}}